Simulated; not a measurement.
{"material": "amorphous SiO₂/largely crystalline HfO₂ with an oxide layer of 75% P and 25% In", "family": "dipole layers between amorphous silica and largely crystalline hafnia", "design": {"dopant": "P", "codopant": "In", "share": 25}, "added_cations_1e14_per_cm2": {"In": 1.81, "P": 5.44}, "method": "Learned potentials made this structure. NEP89 quenched the two films, and PET-MAD relaxed them, and then, with every mass set to 25 u, melted the middle of the stack at 5000 K, held it at 3200 K for 4.5 ps, cooled it to 1400 K in 9 ps and then to 100 K, and relaxed it. r²SCAN at 500 eV (PAW, Γ point, dipole correction) then relaxed it for up to 12 steps, towards 0.12 eV/Å. Atoms tagged 0 stayed where the potentials put them, and those tagged 2 moved as one body. The undoped stacks' and crystalline oxides' values were calculated beforehand in the DFT code, with the same PAW files. A threshold shift is the vacuum step of a blank, which is the same stack with a layer of HfO₂, less this stack's. In trials with P alone, no chain of bonds joined the silica to the hafnia in 3 of 16 cells. The shift of such a cell is that of two separate faces with the oxide between them, and not of a bonded gate stack.", "check_against_measurements": "This method missed its check: for six elements, differences between mean shifts were 0.32 V off, where 0.25 was allowed and predicting no change gives 0.44. That supports a large change's direction, and not its size. The other quantities are unchecked. No measured shift was compared for In. No measured shift was compared for P.", "limits": "There is no silicon channel, gate metal or fixed charge, and the layer was put at the interface by hand. The potentials have no explicit long-range electrostatics. PET-MAD's energies favour large dipoles more than r²SCAN's do, so it probably exaggerates differences between layers. The slab's free faces can set its gap. The melt's height is fixed by an assumed volume for each oxide, which the added thickness mostly repeats.", "note": "This is one small glass. Its step scatters from glass to glass by 0.6 to 1.2 V, depending on the layer, so only the mean of many is a prediction. A state's shares are as the DFT code divides it among the atoms, and another division would give other shares.", "zero_of_the_shifts": "The blank only adds HfO₂ to HfO₂, which should shift nothing, yet its vacuum step lies 0.26 ± 0.05 V from that of the stack with no layer, for an unknown cause. So the zero of these shifts is unsure by about that much, and those from the blank were mostly more negative than the measured ones.", "threshold_shift_of_all_cells_V": {"mean": -0.354, "standard_error": 0.098, "cells": 124, "mean_from_the_stack_with_no_layer": -0.081}, "r2SCAN": {"vacuum_step_hafnia_less_silica_eV": -0.642, "slab_gap_eV": 4.011, "highest_filled_state_shares": {"O": 0.95, "Si": 0.0, "Hf": 0.03, "P": 0.01, "In": 0.01}, "lowest_empty_state_shares": {"O": 0.48, "Si": 0.02, "Hf": 0.11, "P": 0.03, "In": 0.35}, "threshold_shift_V": -1.032, "largest_force_left_eV_per_angstrom": 0.997, "dopants": {"In": {"effective_coordination_number": 5.28, "oxygen_bond_angstrom": 2.146, "share_of_its_oxygens_on_Si": 0.09, "share_of_its_oxygens_on_Hf": 0.64}, "P": {"effective_coordination_number": 3.95, "oxygen_bond_angstrom": 1.537, "share_of_its_oxygens_on_Si": 0.25, "share_of_its_oxygens_on_Hf": 0.62}}, "Si_O_Si_bridges": 43, "oxygens_on_one_Si": 10, "O_O_bonds": 0}, "structure_from_the_learned_potentials": {"cell_angstrom": [10.5, 10.5, 30.0], "elements": "O O O Si O O O Si Si Si O O O O Si O O O O O O O O O O Si Si O O O Si Si O Si O O Si O O O Si Si Si O Si O O Si O O O O O O O O Si O Si O O Si Si O Si O Si Si O Si O O O Hf O O Hf O O Hf O O O Hf O O Hf Hf Hf O O Hf Hf O O O Hf Hf O O O O O O O Hf O Hf Hf Hf O O O O O O O Hf O O Hf O O Hf O Hf O O O Hf Hf O Hf O O O O O O O O Hf Hf O P O P O O P O O P O O O O O P O O O O P In O In O O O", "tags": "10011101101011011000001010011010111000100000101001110010001011000011011122122111111212222111221121222212211112121222111122112111111121211222212111111111111111111111111111", "positions_angstrom": [[7.632, 1.457, 13.726], [8.244, 7.063, 5.266], [1.873, 1.411, 7.085], [1.79, 4.499, 13.757], [2.503, 5.621, 12.768], [2.366, 6.262, 10.266], [1.326, 9.439, 7.354], [7.52, 6.133, 11.2], [9.75, 2.586, 9.734], [7.905, 9.722, 8.561], [10.202, 1.273, 13.408], [9.821, 8.393, 6.544], [9.28, 7.153, 13.846], [1.69, 3.003, 13.093], [4.308, 3.884, 6.474], [6.238, 9.425, 12.511], [6.136, 2.508, 9.32], [9.495, 9.501, 8.891], [7.973, 9.884, 5.351], [5.726, 4.216, 5.751], [7.394, 2.097, 5.618], [3.8, 10.243, 7.579], [0.617, 10.016, 16.924], [7.485, 3.846, 7.668], [7.502, 5.817, 9.604], [7.238, 3.66, 6.055], [0.405, 1.994, 6.834], [0.326, 2.394, 10.927], [6.061, 5.82, 11.839], [1.698, 5.361, 7.821], [7.543, 9.246, 11.478], [2.68, 9.256, 8.202], [4.479, 3.916, 10.747], [2.561, 9.785, 11.37], [8.448, 1.73, 10.254], [7.784, 0.582, 7.681], [1.443, 4.853, 6.291], [3.001, 4.612, 5.78], [6.995, 3.531, 11.515], [8.394, 4.509, 5.276], [8.338, 4.94, 8.526], [3.43, 1.327, 7.475], [1.965, 6.646, 8.76], [0.536, 7.417, 8.817], [8.836, 0.386, 13.626], [4.382, 4.26, 8.078], [9.363, 4.144, 9.522], [0.031, 8.687, 7.947], [7.431, 8.528, 7.523], [2.414, 9.676, 9.765], [6.024, 1.177, 11.556], [8.714, 10.069, 12.172], [0.649, 3.451, 6.198], [0.347, 5.81, 5.487], [7.125, 9.74, 9.973], [4.195, 2.248, 6.387], [9.213, 5.822, 5.802], [9.158, 5.789, 7.429], [5.57, 4.259, 11.939], [9.852, 1.128, 5.954], [2.383, 8.292, 11.998], [0.828, 1.802, 12.381], [8.248, 0.815, 6.127], [3.086, 7.684, 8.142], [8.273, 8.459, 6.108], [10.147, 2.132, 8.23], [1.956, 6.741, 11.752], [4.673, 3.21, 9.294], [3.798, 1.894, 8.947], [6.967, 2.182, 10.647], [1.685, 0.459, 12.005], [7.835, 7.692, 11.371], [9.166, 1.055, 22.458], [5.243, 9.891, 23.159], [4.294, 9.359, 16.655], [3.969, 2.749, 24.357], [5.442, 6.212, 22.846], [2.828, 9.733, 20.246], [9.541, 7.909, 22.157], [1.119, 6.146, 19.02], [2.82, 4.936, 18.231], [10.47, 6.259, 20.67], [7.89, 9.441, 21.378], [2.862, 7.774, 24.103], [2.377, 7.828, 18.656], [1.074, 4.425, 22.663], [5.336, 2.679, 22.816], [7.796, 1.012, 23.994], [0.404, 6.421, 22.646], [6.503, 1.4, 16.369], [4.847, 2.613, 20.752], [3.736, 4.431, 20.132], [2.622, 4.428, 23.966], [3.423, 9.729, 24.552], [8.825, 3.663, 22.158], [7.344, 6.707, 21.751], [0.004, 2.623, 22.923], [8.59, 1.982, 20.614], [6.041, 8.16, 23.648], [6.891, 5.999, 24.344], [3.828, 4.332, 22.321], [6.356, 4.397, 22.439], [5.466, 9.438, 20.786], [8.756, 9.533, 23.957], [1.168, 8.37, 23.194], [0.522, 2.722, 18.854], [2.442, 2.826, 19.922], [4.539, 0.853, 16.437], [6.832, 5.232, 20.173], [8.017, 7.634, 23.518], [7.336, 3.324, 20.012], [9.165, 2.682, 24.476], [9.288, 1.772, 18.819], [1.491, 2.758, 24.528], [1.592, 6.183, 24.407], [1.146, 0.766, 22.988], [10.41, 9.664, 20.418], [8.941, 7.726, 20.134], [5.319, 4.413, 18.792], [0.134, 4.544, 18.49], [10.253, 9.862, 22.395], [3.896, 7.802, 22.445], [2.56, 6.166, 20.539], [6.375, 2.652, 14.677], [6.18, 0.069, 24.734], [3.814, 7.863, 20.151], [8.059, 6.257, 19.193], [5.023, 0.744, 13.886], [7.42, 8.855, 19.11], [1.151, 9.369, 18.871], [3.968, 4.812, 16.567], [0.317, 6.742, 11.913], [7.928, 4.325, 23.842], [4.625, 1.238, 18.39], [6.459, 0.95, 22.43], [10.342, 7.786, 18.586], [0.1, 2.378, 20.854], [6.69, 2.764, 24.324], [9.321, 6.058, 23.854], [3.846, 0.952, 22.48], [4.047, 6.04, 24.365], [3.575, 1.198, 20.112], [2.721, 1.148, 24.127], [5.055, 6.144, 20.72], [9.852, 6.102, 12.965], [2.491, 4.634, 15.175], [7.521, 4.868, 16.235], [8.391, 6.121, 16.244], [6.353, 8.076, 16.328], [4.967, 7.998, 16.957], [7.007, 0.728, 19.81], [4.091, 10.233, 11.733], [5.323, 0.189, 12.522], [2.544, 0.844, 15.895], [0.593, 2.141, 16.783], [5.017, 7.819, 18.497], [6.006, 5.132, 16.081], [7.835, 3.993, 14.968], [6.909, 9.751, 20.226], [7.779, 4.0, 17.455], [8.808, 9.823, 14.832], [4.544, 2.9, 16.005], [1.891, 0.863, 18.405], [1.367, 0.856, 16.848], [6.473, 2.533, 18.253], [8.748, 5.432, 12.086], [8.216, 8.02, 15.487], [4.106, 6.869, 16.381], [0.162, 5.016, 13.716], [5.193, 3.706, 13.371]]}, "structure_after_r2SCAN": {"cell_angstrom": [10.5, 10.5, 30.0], "elements": "O O O Si O O O Si Si Si O O O O Si O O O O O O O O O O Si Si O O O Si Si O Si O O Si O O O Si Si Si O Si O O Si O O O O O O O O Si O Si O O Si Si O Si O Si Si O Si O O O Hf O O Hf O O Hf O O O Hf O O Hf Hf Hf O O Hf Hf O O O Hf Hf O O O O O O O Hf O Hf Hf Hf O O O O O O O Hf O O Hf O O Hf O Hf O O O Hf Hf O Hf O O O O O O O O Hf Hf O P O P O O P O O P O O O O O P O O O O P In O In O O O", "tags": "10011101101011011000001010011010111000100000101001110010001011000011011122122111111212222111221121222212211112121222111122112111111121211222212111111111111111111111111111", "positions_angstrom": [[7.701, 1.517, 13.507], [8.244, 7.063, 5.266], [1.873, 1.411, 7.085], [1.726, 4.5, 13.644], [2.48, 5.647, 12.731], [2.382, 6.265, 10.252], [1.326, 9.439, 7.354], [7.473, 6.149, 11.157], [9.74, 2.588, 9.719], [7.905, 9.722, 8.561], [10.27, 1.225, 13.34], [9.821, 8.393, 6.544], [9.262, 7.204, 13.749], [1.682, 3.035, 12.947], [4.308, 3.884, 6.474], [6.309, 9.499, 12.492], [6.137, 2.53, 9.263], [9.495, 9.501, 8.891], [7.973, 9.884, 5.351], [5.726, 4.216, 5.751], [7.394, 2.097, 5.618], [3.8, 10.243, 7.579], [0.581, 10.108, 16.221], [7.485, 3.846, 7.668], [7.47, 5.825, 9.56], [7.238, 3.66, 6.055], [0.405, 1.994, 6.834], [0.341, 2.348, 10.858], [6.01, 5.839, 11.786], [1.698, 5.361, 7.821], [7.574, 9.261, 11.439], [2.68, 9.256, 8.202], [4.448, 3.918, 10.713], [2.588, 9.773, 11.33], [8.436, 1.742, 10.224], [7.784, 0.582, 7.681], [1.443, 4.853, 6.291], [3.001, 4.612, 5.78], [6.975, 3.574, 11.443], [8.394, 4.509, 5.276], [8.338, 4.94, 8.526], [3.43, 1.327, 7.475], [1.965, 6.646, 8.76], [0.536, 7.417, 8.817], [8.865, 0.395, 13.516], [4.382, 4.26, 8.078], [9.366, 4.15, 9.514], [0.031, 8.687, 7.947], [7.431, 8.528, 7.523], [2.362, 9.682, 9.739], [5.971, 1.209, 11.432], [8.789, 10.058, 12.072], [0.649, 3.451, 6.198], [0.347, 5.81, 5.487], [7.106, 9.758, 9.95], [4.195, 2.248, 6.387], [9.213, 5.822, 5.802], [9.158, 5.789, 7.429], [5.543, 4.275, 11.891], [9.852, 1.128, 5.954], [2.36, 8.307, 11.982], [0.865, 1.791, 12.307], [8.248, 0.815, 6.127], [3.086, 7.684, 8.142], [8.273, 8.459, 6.108], [10.147, 2.132, 8.23], [1.937, 6.764, 11.722], [4.67, 3.209, 9.281], [3.798, 1.894, 8.947], [6.962, 2.217, 10.595], [1.809, 0.506, 11.965], [7.788, 7.706, 11.311], [8.876, 1.187, 21.814], [4.952, 10.024, 22.515], [4.03, 9.407, 16.082], [3.678, 2.881, 23.712], [5.151, 6.344, 22.202], [2.467, 9.839, 19.643], [9.254, 8.049, 21.519], [0.801, 6.286, 18.394], [2.615, 5.237, 17.761], [10.101, 6.401, 20.004], [7.525, 9.511, 20.755], [2.572, 7.907, 23.459], [2.036, 7.961, 18.037], [0.784, 4.557, 22.019], [5.045, 2.811, 22.172], [7.506, 1.144, 23.35], [0.114, 6.553, 22.002], [6.396, 1.25, 15.994], [4.564, 2.742, 20.093], [3.412, 4.576, 19.568], [2.332, 4.56, 23.322], [3.132, 9.862, 23.907], [8.531, 3.802, 21.517], [7.074, 6.827, 21.106], [-0.287, 2.755, 22.279], [8.347, 2.107, 19.942], [5.751, 8.292, 23.004], [6.6, 6.132, 23.7], [3.538, 4.464, 21.676], [6.066, 4.53, 21.795], [5.127, 9.6, 20.095], [8.466, 9.665, 23.312], [0.877, 8.502, 22.549], [0.277, 2.824, 18.198], [2.165, 2.972, 19.258], [4.438, 0.844, 15.887], [6.545, 5.352, 19.601], [7.727, 7.766, 22.874], [7.134, 3.478, 19.308], [8.874, 2.814, 23.832], [9.076, 1.827, 18.177], [1.201, 2.89, 23.884], [1.302, 6.315, 23.763], [0.856, 0.898, 22.344], [10.068, 9.796, 19.769], [8.6, 7.85, 19.513], [5.029, 4.543, 18.203], [-0.073, 4.654, 17.814], [9.963, 9.994, 21.751], [3.605, 7.934, 21.801], [2.178, 6.343, 20.02], [6.519, 2.734, 14.535], [5.889, 0.201, 24.09], [3.472, 7.978, 19.536], [7.71, 6.371, 18.558], [4.952, 0.795, 13.689], [7.11, 9.001, 18.455], [0.83, 9.51, 18.228], [3.981, 4.974, 16.262], [0.3, 6.768, 11.829], [7.638, 4.458, 23.197], [4.322, 1.188, 17.859], [6.169, 1.083, 21.786], [9.96, 7.947, 17.87], [-0.161, 2.531, 20.213], [6.399, 2.896, 23.68], [9.03, 6.19, 23.21], [3.555, 1.085, 21.836], [3.757, 6.172, 23.721], [3.251, 1.297, 19.523], [2.431, 1.28, 23.483], [4.749, 6.271, 20.099], [9.819, 6.142, 12.878], [2.405, 4.537, 15.061], [7.419, 5.043, 15.721], [8.417, 6.153, 16.04], [6.161, 8.242, 15.79], [4.758, 8.074, 16.365], [6.741, 0.86, 19.205], [4.169, 10.097, 11.567], [5.324, 0.185, 12.374], [2.461, 1.091, 15.347], [0.387, 2.232, 16.138], [4.722, 7.834, 17.896], [5.961, 5.497, 15.738], [7.674, 4.434, 14.293], [6.59, 9.884, 19.582], [7.511, 3.747, 16.594], [8.73, 9.869, 14.726], [4.731, 3.049, 15.824], [1.623, 0.992, 17.817], [1.236, 0.991, 16.222], [6.06, 2.588, 17.739], [8.738, 5.473, 11.978], [8.205, 8.103, 15.491], [3.933, 6.966, 15.702], [0.116, 5.034, 13.615], [5.167, 3.649, 13.284]]}, "run_times": ["melt and quench of 2 cells with the learned potential PET-MAD, 64 runs (170 atoms): 2,141 to 4,055 s each on 4 vCPUs (AMD EPYC, Intel Xeon).", "r²SCAN relaxation, 128 runs (170 atoms): 120 to 1,456 s each on 16 vCPUs (AMD EPYC, Intel Xeon).", "HSE06 single point, 4 runs (170 atoms): 403 to 1,291 s each on 16 vCPUs (AMD EPYC, Intel Xeon)."]}